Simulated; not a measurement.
{"formula": "Sr2ZrGeS5", "space_group": "Cmc2_1", "property": "effective masses", "method": {"name": "r²SCAN without spin–orbit coupling or phonons, as the bare bands' conductivity masses, averaged over each edge's carriers at 300 K", "program": "The DFT code and BoltzTraP2 26.3.1"}, "notes": ["A carrier's mass is the harmonic mean over directions.", "The distance to the next band is the least at one k-point, among the states within 0.1 eV of the edge.", "Coordinates of k are in the reciprocal axes of the conventional cell."], "caution": "Some of these results are doubtful; see the notes after them.", "structure": {"cell": {"a": 3.97, "b": 16.966, "c": 13.162}, "sites": [["Sr", "4a", 0, 0.0884, 0], ["Sr", "4a", 0, 0.1331, 0.3453], ["Zr", "4a", 0, 0.221, 0.6163], ["Ge", "4a", 0, 0.446, 0.2066], ["S", "4a", 0, 0.0771, 0.5853], ["S", "4a", 0, 0.2637, 0.9824], ["S", "4a", 0, 0.3057, 0.2443], ["S", "4a", 0, 0.3667, 0.6632], ["S", "4a", 0, 0.4993, 0.8832]], "relaxed_in": "r²SCAN", "starting_structure": "a calculated one from the Alexandria database"}, "values": {"electron_mass_mₑ": 0.76, "electron_masses_by_direction_mₑ": {"along a": 0.29, "along c": 2.0, "along b": 16}, "electron_density_of_states_mass_mₑ": 1.6, "effective_density_of_conduction_states_at_300_K_per_cm3": 5e+19, "conduction_bottom_at": "zone-boundary point k = (0, 1, 0)", "distance_to_the_next_conduction_band_eV": 0.03, "hole_mass_mₑ": 0.97, "hole_masses_by_direction_mₑ": {"along c": 0.55, "along a": 1.3, "along b": 1.9}, "hole_density_of_states_mass_mₑ": 1.5, "effective_density_of_valence_states_at_300_K_per_cm3": 4.6e+19, "valence_top_at": "near k = (0.45, 1, 0)", "distance_to_the_next_valence_band_eV": 0.55}, "ground_state": {"method": "r²SCAN", "program": "dft", "energy_above_hull_meV_per_atom": 121, "magnetic_order": "none"}, "notes_on_the_results": {"notes": ["The gap of these bands, 0.43 eV, is well under HSE06's with spin–orbit coupling, 0.79, so a light band's mass is probably too light.", "The remaining notes are on the crystal's structure and ground state.", "In r²SCAN, a gap as narrow as this crystal's is often half the real one, or less."], "on_the_method": {"known_error": "These bands' gap is far from HSE06's, which our tests don't cover, and a light band's mass can then be off by a factor of two or more."}}, "run_times": {"this_property": ["r²SCAN single point with band energies, 6 runs (18 atoms, 81 k-points): from 14 s (bands at 34 k-points) to 46 s (bands at 320 k-points) on 16 vCPUs (AMD EPYC), summing to 3.3 min.", "BoltzTraP2, band interpolation and Boltzmann transport (18 atoms, 4 bands, 466 irreducible k-points): 13 s on 4 vCPUs (AMD EPYC).", "Together these used 54 vCPU-minutes."]}}